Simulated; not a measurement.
{"formula": "ZrTi5Sn3", "space_group": "P6_3/mcm", "property": "magnetic ground state among collinear orders", "method": {"name": "r²SCAN", "program": "dft", "known_error": "On metals with no moment on V to Ni or in an f shell in our tests, it told rightly whether a magnet has a net moment or is an antiferromagnet in 4 of 7, gave moments to 7 of 18 that have no magnetic order, and made weak magnets' moments several times too large. Its competing phases and elements may have used any of our builds. Put on one zero, their energies agreed within 0.13 meV per atom in nine of ten, but about one magnetic run in fifty ended in another state."}, "notes": ["The moments are spins alone, and a site's is that within a sphere whose radius is about 0.4 of its atom's shortest bond.", "A label such as Ti1 counts that element's sites, in the structure's order.", "The values with spin–orbit coupling rest on a further run, with no atom moved and the spins started along c. All the others leave it out.", "r²SCAN can give a metal moments that are too large, or that the real one lacks, and can choose the wrong order."], "caution": "Some of these results are doubtful; see the notes after them.", "structure": {"cell": {"a": 8.298, "c": 5.711}, "sites": [["Zr", "2b", 0, 0, 0], ["Ti", "4d", "1/3", "2/3", 0], ["Ti", "6g", 0.3349, 0, 0.25], ["Sn", "6g", 0.663, 0, 0.25]], "relaxed_in": "r²SCAN", "starting_structure": "a calculated one from the Alexandria database"}, "values": {"magnetic_order": "antiferromagnetic", "kind_of_order_is_decided_in_this_method": true, "net_moment_μB_per_formula_unit": 0.0, "site_moments_μB": {"Zr": [0.19, -0.19], "Ti1": [0.71, -0.71], "Ti2": [0.62, -0.62, 0.0]}, "with_spin_orbit": {"sizes_of_spin_moments_μB": {"Zr": 0.18, "Ti": {"from": 0.0, "to": 0.7}}}, "without_it_on_the_same_k_points": {"sizes_of_spin_moments_μB": {"Zr": 0.18, "Ti": {"from": 0.0, "to": 0.7}}}, "list_of_orders": [{"order": "the ground state's order (spins opposed in half of the Ti1–Ti1 pairs at 2.85 Å, all of the Ti1–Ti2 pairs at 3.10 Å and none of the Ti1–Ti1 pairs at 4.78 Å)", "energy_meV_per_magnetic_atom": -27}, {"order": "spins opposed in half of the Ti1–Ti1 pairs at 2.85 Å, all of the Ti1–Ti2 pairs at 3.10 Å and 1/3 of the Ti1–Ti1 pairs at 4.78 Å (0.4 μB on only 3/5 of the Ti)", "energy_meV_per_magnetic_atom": -5.8}, {"order": "spins opposed in half of the Ti1–Ti1 pairs at 2.85 Å, all of the Ti1–Ti2 pairs at 3.10 Å and 2/3 of the Ti1–Ti1 pairs at 4.78 Å (0.4 μB on only half of the Ti)", "energy_meV_per_magnetic_atom": -4.6}, {"order": "parallel spins (0.4 μB on only 2/5 of the Ti)", "energy_meV_per_magnetic_atom": 0}]}, "ground_state": {"method": "r²SCAN", "program": "dft", "energy_above_hull_meV_per_atom": 34}, "notes_on_the_results": {"notes": ["By their coarse meshes of k-points, the list's energies can be several meV off.", "Spins are opposed in half of the Ti1–Ti1 pairs at 2.86 Å and in all of the Ti1–Ti2 pairs at 3.11 Å. The spins form alternating (001) layers, 1.4 to 2.9 Å apart.", "This is the lowest state found from 14 collinear starts. The list's distances and energies, per magnetic atom, are from rougher runs with fewer k-points, on the structure relaxed from parallel spins. With the two compared states relaxed and with the full k-points, this state lies 28 meV per magnetic atom below parallel spins. The list leaves out further states, from −4.4 up. The atoms that count as magnetic here are 7/10 of the Ti.", "In its magnetic order, a distortion shifts atoms by up to 0.02 Å, which is averaged out in the structure that is given."]}}